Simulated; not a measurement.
{"formula": "Co2GeO3", "space_group": "P-1", "property": "altermagnetism and spin splitting", "method": {"name": "r²SCAN+U (U = 2.3 eV on Co)", "program": "dft", "known_error": "Its classing of a given order agreed with a second analysis for all 137 antiferromagnets in our tests, so it is as sure as the calculated order and structure."}, "notes": ["The remaining notes are on the crystal's structure and ground state.", "In our tests on oxides, the gap in r²SCAN with a U missed measured ones by 0.5 eV on average, and was about as often too wide as too narrow.", "r²SCAN+U can choose the wrong magnetic order, or give one to a crystal that really has none."], "caution": "The crystal's structure or ground state is in some doubt; see the notes after the results.", "values": {"is_altermagnet": false, "largest_spin_moment_within_a_sphere_μB": 2.51}, "structure": {"cell": {"a": 5.024, "b": 5.338, "c": 6.082, "alpha": 90.89, "beta": 92.87, "gamma": 113.14}, "sites": [["Co", "2i", 0.0222, 0.3579, 0.2044], ["Co", "2i", 0.2265, 0.9274, 0.3757], ["Ge", "2i", 0.3891, 0.3154, 0.7594], ["O", "2i", 0.0423, 0.2849, 0.8819], ["O", "2i", 0.1794, 0.2737, 0.4857], ["O", "2i", 0.3607, 0.9505, 0.718]], "relaxed_in": "r²SCAN+U (U = 2.3 eV on Co)", "starting_structure": "a calculated one from the Alexandria database"}, "ground_state": {"method": "r²SCAN+U", "program": "dft", "energy_above_hull_meV_per_atom": 261, "magnetic_order": "antiferromagnetic"}, "notes_on_the_results": {"notes": ["In the calculated order, spins are parallel out to 2.95 Å, and opposed in all of the Co1–Co1 pairs at 2.98 Å and in all of the Co1–Co2 pairs at 3.04 Å. An element's sites are numbered as they come in the structure. The real crystal's pattern can be another.", "It isn't an altermagnet, since a translation takes one spin's atoms to the other's, which makes the two spins' bands the same at every k-point. None of the orders that were searched is one.", "The remaining notes are on the crystal's structure and ground state.", "The crystal's relaxation began in space group C2/c with 12 atoms in the primitive cell, and didn't keep that symmetry.", "The lowest calculated mixture of competing phases rests on the fitted energy of Co, with which that metal's compounds are usually off by 0.1 eV for each of its atoms, and seldom by over 0.3. Alloys and other metal-rich compounds of Co are left out in r²SCAN+U, and one of them might lower the mixture."]}}